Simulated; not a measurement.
{"material": "amorphous Si₅₂Al₂₀Na₁₆B₁₂ oxide", "nominal_atomic_percent": {"Al": 7.69, "B": 4.62, "Na": 6.15, "O": 61.54, "Si": 20.0}, "how_its_cells_were_made": "The learned potential PET-MAD-S 1.6 cooled 6 melts of about 100 atoms (starting temperature 4000 to 4500 K) at 110 to 120 K/ps, with its pressure corrected to DFT's, to 45% of their starting temperature, and then to 300 K in a few ps. VASP, in r²SCAN+rVV10 without spin, then relaxed each glass's atoms and volume at 0 K. Springs kept the hot anions from pairing. So fast a quench leaves more disorder than a real glass has, and the composition may really crystallise or unmix.", "cell": "Number 3 of 6. One cell's values scatter about the glass's.", "atoms_in_the_cell": {"Al": 8, "B": 5, "Na": 7, "O": 63, "Si": 20}, "structure": {"method": "A learned potential's quench, last relaxed in r²SCAN+rVV10 by our DFT code.", "cubic_cell_side_angstrom": 11.388, "positions_angstrom": {"Al": [[8.53, 9.89, 3.2], [2.36, 4.0, 6.83], [1.63, 8.63, 0.54], [9.14, 3.18, 6.24], [8.2, 0.35, 10.39], [0.05, 3.35, 2.74], [0.88, 5.89, 4.22], [6.37, 2.68, 2.94]], "B": [[8.71, 3.17, 0.04], [1.97, 3.04, 0.76], [5.43, 7.38, 1.35], [0.23, 2.62, 7.76], [9.01, 5.12, 1.49]], "Na": [[11.12, 1.28, 0.32], [4.9, 9.71, 9.93], [5.99, 3.52, 5.77], [8.35, 3.05, 8.81], [4.21, 1.58, 11.29], [2.44, 0.57, 7.33], [10.65, 7.45, 1.91]], "O": [[6.76, 4.3, 3.6], [0.62, 4.94, 10.32], [0.75, 10.75, 9.64], [0.3, 0.46, 5.38], [2.48, 6.2, 3.43], [5.28, 1.8, 4.04], [4.37, 6.48, 5.18], [1.01, 2.72, 4.04], [9.58, 8.56, 3.53], [6.68, 11.06, 6.65], [9.53, 0.0, 3.88], [11.23, 4.99, 3.23], [2.45, 3.11, 10.85], [10.33, 2.7, 7.42], [8.8, 4.81, 6.84], [0.16, 7.33, 4.78], [7.65, 2.27, 6.71], [1.18, 0.39, 2.9], [2.44, 4.43, 8.51], [3.92, 4.08, 6.08], [6.98, 10.5, 10.78], [2.83, 0.99, 4.9], [1.9, 5.17, 5.51], [3.48, 5.09, 1.2], [5.99, 8.41, 0.64], [1.63, 6.98, 1.05], [10.46, 9.54, 5.7], [4.02, 4.23, 3.59], [0.56, 2.61, 9.13], [3.77, 0.1, 2.57], [6.68, 6.17, 6.44], [11.36, 9.01, 0.07], [10.12, 8.95, 9.12], [2.89, 2.66, 1.73], [9.98, 6.36, 9.77], [5.38, 3.12, 1.55], [9.08, 7.24, 5.76], [9.58, 3.77, 10.49], [9.4, 2.62, 4.65], [4.13, 7.53, 1.73], [7.68, 1.57, 2.83], [4.74, 10.74, 4.94], [1.29, 2.61, 6.88], [8.24, 7.2, 8.2], [6.67, 6.99, 4.0], [2.69, 9.28, 10.68], [2.12, 0.21, 0.42], [8.36, 3.95, 1.13], [9.27, 0.25, 6.52], [8.21, 9.68, 1.53], [9.79, 11.07, 10.69], [10.11, 5.57, 0.81], [7.2, 10.05, 4.24], [0.7, 3.26, 1.08], [10.23, 2.11, 2.3], [7.9, 0.73, 8.74], [2.03, 9.49, 2.0], [8.2, 1.97, 11.14], [6.11, 6.21, 1.65], [8.22, 8.11, 10.72], [8.53, 5.9, 2.48], [3.37, 0.14, 9.45], [5.81, 8.61, 5.95]], "Si": [[9.13, 7.69, 9.45], [9.16, 1.66, 3.39], [2.9, 6.46, 1.87], [6.97, 5.77, 2.97], [6.15, 10.12, 5.42], [1.56, 3.79, 9.67], [3.48, 5.14, 4.85], [7.4, 9.19, 0.26], [8.27, 6.33, 6.81], [10.27, 11.09, 5.4], [10.18, 8.11, 4.95], [7.84, 0.7, 7.14], [2.3, 11.05, 1.99], [1.31, 1.2, 4.32], [2.26, 10.81, 10.32], [5.84, 7.09, 5.39], [4.01, 3.8, 2.04], [10.47, 5.14, 10.68], [4.21, 0.61, 4.07], [10.84, 9.93, 10.23]]}}, "density": {"method": "The volume that VASP's r²SCAN+rVV10 gave after the learned potential's quench.", "known_error": "It was 4% from the measured density (root mean square) in 45 oxide glasses and dense films.", "g_per_cm3": 2.25}, "thermal_conductivity": {"method": "Calculated by the harmonic theory of Allen and Feldman, in r²SCAN+rVV10 without spin, by our plane-wave PAW DFT code. That relaxed the cell's atoms again at its volume, to 0.003 eV/Å, and found its force constants by perturbation theory, at 500 eV and Γ. They were interpolated to 4×4×4 wavevectors, with the long-ranged forces of the Born charges. A mode's diffusivity sums its couplings to the others by the heat flux, and we gave that sum's delta function a Gaussian's standard deviation of 1.4 meV, which is four spacings of the lower half of the modes. The modes have Bose–Einstein statistics, and the structure is frozen at every temperature. Anharmonicity, the long free paths of sound waves, any electrons' heat and a film's interfaces are left out.", "known_error": "It usually reads low, and it failed its check on films. For about 55 bulk oxide glasses at room temperature, it gave a median 0.8 of the measured value, and 0.65 to 1.1 for eight in ten. About a quarter of those were measured as diffusivities, which we multiplied by our own heat capacities. For 19 oxide and nitride films the median was 0.8 too, but that range was 0.5 to 1.6, and it predicted the changes between one laboratory's films no better than assuming none. In–Zn and In–Ga–Zn oxides read 0.45 to 0.75, and no oxide of Hf or Zr could be checked. Other temperatures are nearly unchecked, and the cold values can be much lower still, as Si₃N₄'s was at 100 K.", "at_300_k_w_per_m_k": 0.824, "along_x_y_and_z_at_300_k_w_per_m_k": [0.829, 0.907, 0.736], "by_temperature_w_per_m_k": {"100 K": 0.423, "150 K": 0.581, "200 K": 0.689, "250 K": 0.766, "300 K": 0.824, "400 K": 0.902, "500 K": 0.95, "600 K": 0.981}}, "dielectric_response": {"method": "Perturbation theory in r²SCAN+rVV10 by our DFT code, on a shifted 2×2×2 mesh, with the ions' part from the harmonic modes at Γ. One soft mode can dominate that part in a cell.", "known_error": "These weren't themselves checked against measurements. In 356 oxide cells both constants were a median 2% above those of a method in VASP, whose static constant erred by about 25% against measured oxides. That one was 1.6 to 1.8 times too high for five of nine films with much La or Zr, and only 0.4 to 0.6 of the four highest measured constants, those of Nb₂O₅, SrTa₂O₆, LaLuO₃ and a bismuth borate.", "electronic_dielectric_constant": 2.17, "static_dielectric_constant": 5.35, "mean_born_charges_e": {"Al": 2.58, "B": 2.13, "Na": 1.08, "O": -1.6, "Si": 3.1}}, "run_times": ["r²SCAN+rVV10 relaxation, perturbation theory with a field and Allen–Feldman sums in our DFT code (103 atoms): 619 s on 16 vCPUs (AMD EPYC)."]}